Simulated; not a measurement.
{"formula": "Sr2Rh3AgSb4", "space_group": "P-4m2", "property": "optical response and colour of a metal", "method": {"name": "r²SCAN", "program": "dft", "known_error": "In our tests on 21 metals, its reflectance near 633 nm missed the measured one by 4 percentage points in the median, but by 19 to 28 in copper, TiN and AuAl₂, and in an earlier test by 38 in VN."}, "notes": ["The spectrum is that of independent particles, without local fields or spin–orbit coupling. The free electrons' damping isn't calculated, but taken as 0.1 eV. The transitions between bands are smeared by 0.1 eV, and their lifetimes, which would smooth peaks and dips, are left out.", "A reflectance is a flat surface's at normal incidence, and the colour is that of its mirror reflection in daylight. They and ε are means over polarisations. The film is free-standing and has that mean ε, and the sunlight is AM1.5G. The sphere is far smaller than the wavelength, and a value for a range is a mean over photon energy. The dip is the lowest clear local minimum from 390 to 750 nm, and its place is only rough.", "The lowest plasmon is taken as the first energy at which ε₁ rises through zero with an ε₂ under 2, or under 5 if that zero is sharp. The strongest peak of energy loss can lie far higher. Over 8 eV ε₁ often grazes zero, so the plasmon can be many eV wide, and another zero could have counted. Its energy hasn't been tested against measurement."], "structure": {"cell": {"a": 4.661, "c": 10.552}, "sites": [["Sr", "2g", 0, 0.5, 0.2499], ["Rh", "1a", 0, 0, 0], ["Rh", "2g", 0, 0.5, 0.6153], ["Ag", "1b", 0.5, 0.5, 0], ["Sb", "1c", 0.5, 0.5, 0.5], ["Sb", "1d", 0, 0, 0.5], ["Sb", "2g", 0, 0.5, 0.8637]], "relaxed_in": "r²SCAN", "starting_structure": "a calculated one from the Alexandria database"}, "values": {"unscreened_plasma_energy_of_free_electrons_eV": 4.22, "least_unscreened_plasma_energy_over_polarisations_eV": 3.16, "polarisation_of_plasmon_and_onset": "across c", "lowest_plasmon_eV": 14.15, "interband_onset_eV": null, "reflectance_percent": {"450 nm": 29, "550 nm": 45, "633 nm": 53, "650 nm": 55}, "permittivity_at_633_nm": {"ε1": -4.4, "ε2": 8.0}, "dip_in_reflectance": {"wavelength_nm": 420, "reflectance_percent": 25}, "interband_ε2": {"0.5 eV": 61, "0.75 eV": 38, "1 eV": 25, "1.25 eV": 19, "1.5 eV": 13, "2 eV": 7.5, "3 eV": 5.5, "5 eV": 7.0}, "plasmonic_quality_−ε1/ε2_at_633_nm": 0.55, "colour_CIELAB": {"L*": 72, "a*": 1, "b*": 19, "C*": 19}, "sunlight_absorbed_by_an_opaque_piece_percent": 43, "daylight_through_a_10_nm_film_percent": 50, "width_of_hyperbolic_range_eV": 0.0, "absorption_of_a_small_sphere_in_water_um2_per_um3": {"400 to 700 nm": 29, "700 to 1350 nm": 7.7}, "mean_interband_ε2_from_800_to_2500_nm": 29}, "ground_state": {"method": "r²SCAN", "program": "dft", "energy_above_hull_meV_per_atom": 68, "magnetic_order": "none"}, "notes_on_the_results": {"notes": ["The free electrons' plasma energy is 4.22 eV (4.7 across c and 3.2 along c). The plasmon is given for light polarised across c, where the crystal conducts best. That polarisation's ε₁ first rises through zero at 2.45 eV, but with an ε₂ of 5.9 that is too damped to count as a plasmon. The lowest zero that is sharp, or has little loss, is the plasmon at 14.15 eV.", "Up to 8 eV, the mean ε₂ of the transitions between bands has a local peak of 8.5 at 5.3 eV. For light polarised across c, the ε₂ of the transitions between bands is already over 1 at 0.3 eV, the lowest energy that is looked at, so no onset is given. A clear window, in which it stays under 1 just above the plasmon, is looked for only where the plasmon lies under 5 eV.", "At 633 nm, by axis, ε is −2.8 + 8.0i across c and −7.5 + 8.0i along c. Depending on the polarisation, it reflects 48% across c and 64% along c, a contrast of 16 points.", "Between 0.5 and 5 eV, a small sphere of it in water absorbs with its most prominent peak at 2.60 eV, where its cross-section for each volume is 37 μm² per μm³ and ε is −2.3 + 4.9i for the polarisation that absorbs most. By 5 eV that cross-section has risen further, to 48. The sphere's plasmon needs ε₁ near −3.5 and a small ε₂.", "From 5.70 eV to 7.03 eV, ε₁ is negative for one polarisation and positive for another, and that is the widest of several such stretches. But to count as hyperbolic it has to be larger in size than ε₂ in both, and no such range is 0.05 eV wide. Within that stretch it comes nearest at 6.66 eV, where ε is −1.4 + 6.6i across c and 1.3 + 6.3i along c."]}, "run_times": {"this_property": ["r²SCAN single point with independent-particle optics (10 atoms, 256 k-points, 128-point k-mesh for the optics, 168 bands, k·p interpolation between the k-points): 2.4 min on 4 vCPUs (AMD EPYC)."]}}